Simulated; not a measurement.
{"material": "amorphous Hf₇₇Ti₁₃Si₁₀ oxide", "nominal_atomic_percent": {"Hf": 25.67, "O": 66.67, "Si": 3.33, "Ti": 4.33}, "how_its_cells_were_made": "The learned potential PET-MAD-S 1.6 cooled 6 melts of about 100 atoms (starting temperature 4200 to 4500 K) at 93 to 98 K/ps, with its pressure corrected to DFT's, to 45% of their starting temperature, and then to 300 K in a few ps. VASP, in r²SCAN+rVV10 without spin, then relaxed each glass's atoms and volume at 0 K. Springs kept the hot anions from pairing. So fast a quench leaves more disorder than a real glass has, and the composition may really crystallise or unmix.", "cell": "Number 5 of 6. One cell's values scatter about the glass's.", "atoms_in_the_cell": {"Hf": 25, "O": 66, "Si": 4, "Ti": 4}, "structure": {"method": "A learned potential's quench, last relaxed in r²SCAN+rVV10 by our DFT code.", "cubic_cell_side_angstrom": 10.766, "positions_angstrom": {"Hf": [[2.24, 6.44, 5.74], [6.67, 0.72, 5.22], [6.74, 6.9, 2.35], [10.5, 0.17, 2.13], [9.49, 5.93, 4.91], [7.05, 2.9, 9.01], [1.34, 3.19, 8.09], [10.62, 8.46, 6.94], [1.87, 5.55, 2.46], [0.44, 5.9, 9.41], [7.72, 6.13, 8.21], [1.57, 0.35, 9.82], [4.66, 4.79, 7.52], [9.78, 0.99, 7.06], [4.72, 10.06, 0.28], [9.93, 7.6, 1.82], [3.65, 0.96, 2.9], [7.0, 10.08, 2.35], [4.11, 3.13, 0.34], [2.22, 9.01, 2.98], [0.39, 3.25, 0.57], [0.89, 3.01, 4.39], [8.58, 2.66, 3.32], [4.58, 6.19, 10.39], [5.53, 4.07, 3.63]], "O": [[6.17, 5.85, 0.67], [8.47, 0.7, 2.57], [8.5, 6.14, 1.4], [6.46, 10.62, 7.06], [2.15, 6.95, 9.64], [0.17, 9.09, 2.85], [3.85, 9.77, 2.17], [1.41, 3.5, 2.35], [8.63, 1.1, 5.44], [2.84, 9.95, 4.69], [8.5, 1.83, 8.32], [3.22, 3.06, 7.25], [9.25, 8.3, 5.45], [2.99, 0.11, 7.14], [8.28, 8.45, 2.52], [10.47, 1.77, 3.4], [0.51, 10.38, 6.17], [2.8, 2.07, 4.68], [1.52, 5.19, 7.76], [0.76, 5.25, 0.63], [6.86, 2.63, 4.43], [7.85, 8.05, 9.4], [5.61, 0.47, 3.46], [4.13, 4.43, 9.43], [1.96, 7.41, 1.52], [4.65, 3.89, 5.47], [7.6, 6.77, 4.38], [1.93, 8.4, 6.6], [5.33, 1.83, 8.82], [4.36, 2.97, 2.5], [0.35, 2.62, 6.34], [3.95, 8.11, 10.72], [1.72, 0.35, 2.69], [6.27, 3.27, 0.16], [10.46, 7.45, 10.66], [0.24, 6.66, 5.94], [5.91, 8.5, 1.6], [8.58, 5.51, 6.59], [8.12, 4.73, 9.66], [5.6, 9.65, 9.07], [3.99, 6.31, 6.58], [9.76, 4.01, 4.34], [7.3, 4.23, 2.63], [2.51, 7.2, 3.92], [7.05, 7.87, 6.79], [9.19, 3.3, 1.25], [1.87, 4.79, 4.53], [3.52, 0.0, 9.49], [10.72, 3.91, 9.41], [0.53, 1.31, 8.45], [3.86, 1.18, 0.9], [6.57, 4.19, 7.6], [3.5, 5.02, 1.06], [1.77, 9.52, 0.34], [2.19, 2.62, 10.09], [9.88, 7.09, 8.31], [0.33, 1.18, 0.5], [4.93, 1.4, 6.12], [9.55, 9.72, 0.53], [8.98, 9.82, 7.84], [5.26, 5.96, 3.32], [6.95, 9.46, 4.59], [6.43, 0.12, 0.66], [10.7, 6.28, 3.11], [5.68, 6.33, 8.68], [0.46, 9.44, 8.88]], "Si": [[3.83, 2.53, 5.84], [2.14, 9.99, 6.13], [2.31, 8.03, 0.06], [7.65, 8.16, 5.26]], "Ti": [[9.65, 8.86, 9.73], [7.12, 9.22, 8.12], [7.76, 4.53, 0.77], [4.73, 0.33, 8.01]]}}, "density": {"method": "The volume that VASP's r²SCAN+rVV10 gave after the learned potential's quench.", "known_error": "It was 4% from the measured density (root mean square) in 45 oxide glasses and dense films.", "g_per_cm3": 7.75}, "thermal_conductivity": {"method": "Calculated by the harmonic theory of Allen and Feldman, in r²SCAN+rVV10 without spin, by our plane-wave PAW DFT code. That relaxed the cell's atoms again at its volume, to 0.003 eV/Å, and found its force constants by perturbation theory, at 500 eV and Γ. They were interpolated to 4×4×4 wavevectors, with the long-ranged forces of the Born charges. A mode's diffusivity sums its couplings to the others by the heat flux, and we gave that sum's delta function a Gaussian's standard deviation of 1.2 meV, which is four spacings of the lower half of the modes. The modes have Bose–Einstein statistics, and the structure is frozen at every temperature. Anharmonicity, the long free paths of sound waves, any electrons' heat and a film's interfaces are left out.", "known_error": "It usually reads low, and it failed its check on films. For about 55 bulk oxide glasses at room temperature, it gave a median 0.8 of the measured value, and 0.65 to 1.1 for eight in ten. About a quarter of those were measured as diffusivities, which we multiplied by our own heat capacities. For 19 oxide and nitride films the median was 0.8 too, but that range was 0.5 to 1.6, and it predicted the changes between one laboratory's films no better than assuming none. In–Zn and In–Ga–Zn oxides read 0.45 to 0.75, and no oxide of Hf or Zr could be checked. Other temperatures are nearly unchecked, and the cold values can be much lower still, as Si₃N₄'s was at 100 K.", "at_300_k_w_per_m_k": 0.771, "along_x_y_and_z_at_300_k_w_per_m_k": [0.743, 0.783, 0.786], "by_temperature_w_per_m_k": {"100 K": 0.373, "150 K": 0.517, "200 K": 0.627, "250 K": 0.71, "300 K": 0.771, "400 K": 0.849, "500 K": 0.893, "600 K": 0.92}}, "dielectric_response": {"method": "Perturbation theory in r²SCAN+rVV10 by our DFT code, on a shifted 2×2×2 mesh, with the ions' part from the harmonic modes at Γ. One soft mode can dominate that part in a cell.", "known_error": "These weren't themselves checked against measurements. In 356 oxide cells both constants were a median 2% above those of a method in VASP, whose static constant erred by about 25% against measured oxides. That one was 1.6 to 1.8 times too high for five of nine films with much La or Zr, and only 0.4 to 0.6 of the four highest measured constants, those of Nb₂O₅, SrTa₂O₆, LaLuO₃ and a bismuth borate.", "electronic_dielectric_constant": 4.12, "static_dielectric_constant": 17.6, "mean_born_charges_e": {"Hf": 4.98, "O": -2.39, "Si": 3.6, "Ti": 4.67}}, "run_times": ["r²SCAN+rVV10 relaxation, perturbation theory with a field and Allen–Feldman sums in our DFT code (99 atoms): 779 s on 16 vCPUs (AMD EPYC)."]}